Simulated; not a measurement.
{"formula": "C15H24CrN3", "space_group": "R3", "property": "electric field gradients and quadrupole couplings", "method": {"name": "r²SCAN+rVV10", "program": "dft", "known_error": "In our tests on 74 crystals, none a known magnet or with a U, 83 quadrupole couplings lay typically 10% from the measured ones, but small ones can be far off, and in four salts with nearly degenerate d orbitals Fe's Mössbauer splittings were mostly 1.6 to 3 times too large."}, "notes": ["The gradients are for atoms at rest. Vzz is the tensor's principal value of largest size. A coupling is the size of eQVzz/h, for the isotope's tabulated quadrupole moment Q (Stone, IAEA, INDC(NDS)-0833, 2021). A site's number counts its element's sites in the structure's order.", "The gradients are those of the magnetic state, whose order, uneven filling of the orbitals or slight distortion can give a site a gradient or an asymmetry that the structure's symmetry forbids. Where it makes a site's atoms differ, the largest is given. An NQR line leaves out the hyperfine field of that order, which would split it.", "Our tests had no ²H, and no ¹⁴N in a molecule. Where water or a CH₃, NH₃ or NH₄ group turns, a measured coupling is an average, and can be far smaller.", "The remaining notes are on the crystal's structure and ground state.", "Without a U, the gap in r²SCAN+rVV10 of a compound with moments on an open d shell can be several times too narrow.", "r²SCAN+rVV10 can choose the wrong magnetic order, or give one to a crystal that really has none."], "caution": "The crystal's structure or ground state is in some doubt; see the notes after the results.", "values": {"sites": {"N": {"Vzz_1e21_V_per_m2": -7.79, "asymmetry": 0.07, "Vzz_axis": "at 70° to its shortest bond (to C)", "isotope": "14N", "quadrupole_coupling_size_MHz": 3.85, "highest_NQR_line_MHz": 2.95}, "H1": {"Vzz_1e21_V_per_m2": 2.67, "asymmetry": 0.07, "isotope": "2H", "quadrupole_coupling_size_MHz": 0.185, "highest_NQR_line_MHz": 0.142}, "H2": {"Vzz_1e21_V_per_m2": 3.18, "asymmetry": 0.01, "isotope": "2H", "quadrupole_coupling_size_MHz": 0.22, "highest_NQR_line_MHz": 0.165}, "H3": {"Vzz_1e21_V_per_m2": 2.67, "asymmetry": 0.07, "isotope": "2H", "quadrupole_coupling_size_MHz": 0.185, "highest_NQR_line_MHz": 0.142}, "H4": {"Vzz_1e21_V_per_m2": 2.73, "asymmetry": 0.06, "isotope": "2H", "quadrupole_coupling_size_MHz": 0.188, "highest_NQR_line_MHz": 0.144}, "H5": {"Vzz_1e21_V_per_m2": 2.6, "asymmetry": 0.07, "isotope": "2H", "quadrupole_coupling_size_MHz": 0.18, "highest_NQR_line_MHz": 0.138}, "H6": {"Vzz_1e21_V_per_m2": 2.66, "asymmetry": 0.06, "isotope": "2H", "quadrupole_coupling_size_MHz": 0.184, "highest_NQR_line_MHz": 0.14}, "H7": {"Vzz_1e21_V_per_m2": 2.74, "asymmetry": 0.08, "isotope": "2H", "quadrupole_coupling_size_MHz": 0.189, "highest_NQR_line_MHz": 0.146}, "H8": {"Vzz_1e21_V_per_m2": 2.71, "asymmetry": 0.07, "isotope": "2H", "quadrupole_coupling_size_MHz": 0.187, "highest_NQR_line_MHz": 0.144}, "Cr": {"Vzz_1e21_V_per_m2": 0.58, "asymmetry": 0.0, "isotope": "53Cr", "quadrupole_coupling_size_MHz": 2.11, "highest_NQR_line_MHz": 1.05}, "C1": {"Vzz_1e21_V_per_m2": -5.17, "asymmetry": 0.03}, "C2": {"Vzz_1e21_V_per_m2": -2.3, "asymmetry": 0.04}, "C3": {"Vzz_1e21_V_per_m2": 2.86, "asymmetry": 0.29}, "C4": {"Vzz_1e21_V_per_m2": 3.16, "asymmetry": 0.24}, "C5": {"Vzz_1e21_V_per_m2": 2.96, "asymmetry": 0.34}}}, "structure": {"cell": {"a": 13.408, "c": 7.108}, "sites": [["N", "9b", 0.0078, 0.1246, 0], ["H", "9b", 0.0211, 0.2887, 1.0076], ["H", "9b", 0.0221, 0.7358, 0.4858], ["H", "9b", 0.0412, 0.8149, 0.9706], ["H", "9b", 0.0508, 0.2459, 0.7857], ["H", "9b", 0.0984, 0.8652, 0.199], ["H", "9b", 0.1017, 0.0423, 0.2777], ["H", "9b", 0.1497, 0.39, 0.5321], ["H", "9b", 0.2133, 0.7864, 0.8506], ["Cr", "3a", 0, 0, 0.7973], ["C", "9b", 0.0022, 0.8734, 0.6457], ["C", "9b", 0.0113, 0.7981, 0.5633], ["C", "9b", 0.0505, 0.875, 0.0821], ["C", "9b", 0.1164, 0.4456, 0.576], ["C", "9b", 0.1486, 0.0821, 0.1486]], "relaxed_in": "r²SCAN+rVV10", "starting_structure": "a measured one from the Crystallography Open Database"}, "ground_state": {"method": "r²SCAN+rVV10", "program": "dft", "energy_above_hull_meV_per_atom": 296, "magnetic_order": "ferromagnetic", "kind_of_order_is_decided_in_this_method": false}, "notes_on_the_results": {"notes": ["Among the atoms of N, Vzz lies along 3 different directions.", "By Löwdin's projections, N's p orbital along the axis of Vzz holds 1.57 electrons, and the two across it 1.16 each on average. These counts move charge from anions to cations, so they compare only between sites with like neighbours, and to about 0.03 electron. In our tests such counts followed large changes of a gradient, but not always those of about 10%.", "The remaining notes are on the crystal's structure and ground state.", "Its volume ends 6% smaller than in the measured structure from which it began. The calculation leaves out thermal and zero-point expansion.", "The magnetic order is undecided, since the lowest states are too close to rank with confidence. The spins lie 7.1 Å or more apart and hardly couple, so they would be paramagnetic at all but the lowest temperatures.", "The gap depends on the order: in r²SCAN+rVV10 and on the same k-points, another state, with opposed spins and no net moment, has a gap that is 0.06 eV wider."]}, "run_times": {"this_property": ["r²SCAN+rVV10 single point with electric field gradients (43 atoms, 128 k-points, spin-polarised): 41 s on 16 vCPUs (AMD EPYC).", "r²SCAN+rVV10 single point (43 atoms, 128 k-points, spin-polarised): 53 s on 16 vCPUs (AMD EPYC).", "Together these used 25 vCPU-minutes."]}}